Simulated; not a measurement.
{"formula": "Cu5AgAu4", "space_group": "Pmmm", "property": "plasma frequency and Fermi velocity", "method": {"name": "r²SCAN", "program": "The DFT code and BoltzTraP2 26.3.1", "known_error": "In our tests on 28 metals, its plasma frequencies missed the measured ones by 13% in the median and were mostly too high, most of all in the magnets Fe and FeSn, at 1.7 and 2.6 times the measured."}, "notes": ["The sums over the Fermi surface are at 300 K, without spin–orbit coupling. The plasma frequency is Drude's, unscreened. All electrons are taken to have one mean free path λ, which isn't calculated. Correlations that make electrons heavier are left out."], "caution": "Some of these results are doubtful; see the notes after them.", "structure": {"cell": {"a": 2.848, "b": 3.557, "c": 14.316}, "sites": [["Cu", "1a", 0, 0, 0], ["Cu", "2q", 0, 0, 0.2003], ["Cu", "2q", 0, 0, 0.3995], ["Ag", "1h", 0.5, 0.5, 0.5], ["Au", "2t", 0.5, 0.5, 0.1002], ["Au", "2t", 0.5, 0.5, 0.3011]], "relaxed_in": "r²SCAN", "starting_structure": "a calculated one from the Alexandria database"}, "values": {"plasma_frequency_eV": 7.96, "rms_fermi_velocity_1e5_m_per_s": 11.2, "resistivity_times_mean_free_path_1e-16_ohm_m2": 8.98, "lowest_plasma_frequency_eV": 7.82, "highest_plasma_frequency_eV": 8.04, "resistivity_times_mean_free_path_along_best_axis_1e-16_ohm_m2": 8.42, "resistivity_times_mean_free_path_along_worst_axis_1e-16_ohm_m2": 9.63}, "ground_state": {"method": "r²SCAN", "program": "dft", "energy_above_hull_meV_per_atom": 32, "magnetic_order": "none"}, "notes_on_the_results": {"notes": ["The plasma frequency is 8.04 eV along c, 8.02 along a and 7.82 along b, with a root mean square of 7.96. On their own k-mesh, these sums have 0.28 states per eV and atom at the Fermi level.", "The resistivity times λ is 8.42 × 10⁻¹⁶ Ω m² along a, 8.98 along c and 9.63 along b, with a harmonic mean of 8.98.", "A check of the slopes at some points suggests that the interpolation makes the plasma frequency about 4% too low."]}, "run_times": {"this_property": ["r²SCAN single point with band energies, 32 runs (10 atoms, 288 k-points): from 8 s (bands at 108 k-points) to 31 s (bands at 800 k-points) on 16 vCPUs (AMD EPYC), summing to 11 min.", "BoltzTraP2, band interpolation and Boltzmann transport, 4 runs (10 atoms, 10 bands): from 12 s (108 irreducible k-points) to 30 s (1,722 irreducible k-points) on 4 vCPUs (AMD EPYC), summing to 70 s.", "BoltzTraP2, band interpolation and Boltzmann transport, 2 runs (10 atoms, 10 bands): 93 s (4,455 irreducible k-points) and 8.8 min (12,012 irreducible k-points) on 32 vCPUs.", "Together these used 8.6 vCPU-hours."]}}